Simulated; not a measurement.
{"material": "CuPd(110) on Li₂O(111) (antifluorite structure)", "family": "metal films on oxides and halides", "design": {"metal": "CuPd(110)", "substrate": "Li2O(111)"}, "interface": "CuPd(110) on Li₂O(111) (antifluorite structure)", "metal_structure": "caesium chloride", "model": "A clean film on a clean face, at 0 K. It is strained to a common cell with at least six of its atoms to a layer, and never to a smaller one or a multiple of that, even where the two lattices match, so it usually meets the face at many different sites. The work of adhesion is the work to part them, or twice the metal's surface energy if that is less. The contact angle follows from it by the Young–Dupré equation.", "method": "r²SCAN+rVV10 with PAW at 450 eV, in the DFT code. The learned potential PET-MAD searched for the face's reconstruction and the film's placing, and DFT relaxed the lowest that it found, with the ceramic's lower half held and the film's outer layers rigid. There is no dipole correction. Each material's crystal and surface energy, and an insulator's band edges, were calculated once beforehand, and aren't among this design's timed runs.", "check_against_measurements": {"summary": "The work of adhesion was compared with published wetting, mostly read at second hand (Harding 1970, Ogino 1973, Li 1992, Gladkikh 2015, and others). Nearly all is of liquid drops, whose works were divided by 0.78, the median ratio of the liquids' measured tensions to the calculated surface energies. On 46 pairs, changes were 0.73 J/m² off, against 0.84 for predicting none, but changes of substrate alone were no better than predicting none, and Fe, Co and Ni on silica came out about 1 J/m² too low. So the least change is supported only for a change of metal. A single contact angle, fitted to all pairs, does better, at 0.60. Pairs that reacted in the laboratory were left out, though some are allowed here, such as Ti on MgO. The angle was not scored, and the height and the barrier are unchecked. Three pairs that were found later, on Y₂O₃ and BaTiO₃, were missed by 0.4 to 0.6 J/m², and leave those figures nearly as they are. Only 16 of the listed crystals were compared, so the rest are unchecked, as are films of Sb, Bi and compounds.", "properties": {"work of adhesion": {"bar": "missed, with an error in a change of 0.73 J/m² where at most 0.45 was allowed, and 73% of signs right where 80% were needed", "least_change_taken_as_resolved": "0.8 J/m²"}}, "failed": {"a work of adhesion's change between two substrates": "an error in a change of 0.68 J/m², against a bar of 0.45 and 0.60 for predicting no change"}}, "known_limit": "The work to part is the strained film's, while the metal's surface energy is the unstrained one. The contact angle, the cap on the work of adhesion and any interface energy therefore mix the two, and may be biased where the strain changes the film's area by over 5%, as it does in this cell. The size of that bias wasn't calculated.", "warnings": ["The film is perfectly ordered, and none of its elements is let gather at a face. Its contact angle is only formal."], "caution": "Some of these results are doubtful; see the notes after them.", "work_of_adhesion_J_per_m2": 0.83, "work_to_part_J_per_m2": 0.83, "work_to_part_before_sides_relax_J_per_m2": 1.2, "work_to_part_by_PET_MAD_J_per_m2": 0.58, "given_back_as_sides_relax_J_per_m2": {"film": 0.19, "ceramic": 0.17}, "contact_angle_degrees": 125, "metal_surface_energy_J_per_m2": 1.95, "ceramic_surface_energy_mean_of_both_faces_J_per_m2": 0.76, "first_layer_above_highest_ceramic_atom_angstrom": 2.37, "first_layer_to_nearest_ceramic_atom": {"Cu–Li": {"least_angstrom": 2.49, "mean_angstrom": 2.7, "film_atoms": 4, "film_atoms_near_the_least": 4, "near_means_within_angstrom": 0.35}, "Cu–O": {"least_angstrom": 1.94, "mean_angstrom": 3.03, "film_atoms": 4, "film_atoms_near_the_least": 1, "near_means_within_angstrom": 0.35}, "Pd–Li": {"least_angstrom": 2.61, "mean_angstrom": 2.73, "film_atoms": 4, "film_atoms_near_the_least": 4, "near_means_within_angstrom": 0.35}, "Pd–O": {"least_angstrom": 3.47, "mean_angstrom": 3.61, "film_atoms": 4, "film_atoms_near_the_least": 4, "near_means_within_angstrom": 0.35}}, "in_the_top_angstrom_of_a_cell_of_the_bare_face": "1 Li and 1 O", "area_angstrom2": 45.1, "film_principal_strains": [-0.0387, -0.0581], "angle_as_laid_between_film_shortest_in_plane_bond_and_face_shortest_repeat_degrees": 25.3, "k_mesh": [5, 3, 1], "electron_barrier_with_HSE06_edges_eV": 4.74, "ceramic_HSE06_gap_on_its_mesh_eV": 6.67, "barrier_range_over_the_middle_atoms_eV": 0.53, "barrier_definition": "The bulk's HSE06 conduction edge, lined up on the electrostatic potential at the slab's middle atoms, less the slab's r²SCAN+rVV10 Fermi level. The range is the span of those atoms' line-ups. That span is between single sites of a thin, relaxed slab, and isn't the mean's error. In 173 test designs the innermost atoms alone moved the mean by at most about 0.25 eV.", "bulk_HSE06_and_r2SCAN_edges_seconds_on_16_CPUs": 6, "crystals": ["CuPd is indexed in Pm-3m, with a = 2.966 Å, as DFT relaxed it. It started from the Crystallography Open Database's entry 9008813, which PET-MAD relaxed first."], "structure_relaxed_by_PET_MAD": {"cell_angstrom": [[4.839, 2.794, 0.0], [-6.451, 5.587, 0.0], [0.0, 0.0, 29.262]], "elements": ["Li", "Li", "Li", "Li", "Li", "O", "O", "O", "O", "O", "Li", "Li", "Li", "Li", "Li", "Li", "Li", "Li", "Li", "Li", "O", "O", "O", "O", "O", "Li", "Li", "Li", "Li", "Li", "Li", "Li", "Li", "Li", "Li", "O", "O", "O", "O", "O", "Li", "Li", "Li", "Li", "Li", "Li", "Li", "Li", "Li", "Li", "O", "O", "O", "O", "O", "Li", "Li", "Li", "Li", "Li", "Pd", "Pd", "Pd", "Pd", "Cu", "Cu", "Cu", "Cu", "Pd", "Pd", "Pd", "Pd", "Cu", "Cu", "Cu", "Cu", "Pd", "Pd", "Pd", "Pd", "Cu", "Cu", "Cu", "Cu", "Pd", "Pd", "Pd", "Pd", "Cu", "Cu", "Cu", "Cu"], "positions_angstrom": [[-4.844, 4.652, 5.5], [1.608, 4.652, 5.5], [-1.618, 4.652, 5.5], [-3.231, 7.446, 5.5], [-0.005, 1.859, 5.5], [-1.616, 6.515, 6.133], [-0.004, 3.721, 6.133], [-3.229, 3.721, 6.133], [-4.842, 6.515, 6.133], [3.222, 3.721, 6.133], [-3.23, 5.585, 6.797], [-1.618, 2.791, 6.797], [-0.005, 5.585, 6.797], [4.834, 2.791, 6.797], [1.608, 2.791, 6.797], [-1.613, 6.516, 8.118], [-0.0, 3.723, 8.118], [-3.226, 3.723, 8.118], [-4.839, 6.516, 8.118], [3.226, 3.723, 8.118], [-3.224, 5.588, 8.782], [-1.611, 2.794, 8.782], [0.002, 5.588, 8.782], [-6.45, 5.588, 8.782], [1.615, 2.794, 8.782], [-4.839, 4.656, 9.442], [1.613, 4.656, 9.442], [-1.613, 4.656, 9.442], [3.226, 1.862, 9.442], [0.0, 1.862, 9.442], [-3.227, 5.587, 10.763], [-1.61, 2.802, 10.761], [-0.001, 5.585, 10.763], [0.01, -0.003, 10.761], [1.598, 2.784, 10.762], [-4.83, 4.656, 11.4], [1.63, 4.64, 11.439], [-1.607, 4.66, 11.4], [-3.229, 7.47, 11.438], [-0.023, 1.848, 11.44], [-1.615, 6.532, 12.076], [0.009, 3.719, 12.094], [-3.214, 3.715, 12.075], [1.614, 0.941, 12.093], [3.208, 3.712, 12.026], [-4.807, 4.646, 13.376], [1.601, 4.672, 13.494], [-1.604, 4.684, 13.378], [3.236, 1.839, 13.498], [-0.042, 1.836, 13.461], [-1.591, 6.514, 14.026], [-0.009, 3.722, 14.024], [-3.216, 3.74, 14.025], [1.609, 0.92, 14.021], [3.205, 3.705, 14.334], [-3.208, 5.568, 14.764], [-1.618, 2.995, 14.827], [-0.003, 5.608, 14.766], [0.179, -0.112, 14.823], [1.475, 2.716, 14.753], [0.89, 4.569, 17.323], [-1.25, 8.11, 17.432], [3.206, 5.979, 17.438], [1.21, 9.608, 17.324], [3.166, 3.659, 16.336], [0.996, 7.088, 17.134], [5.387, 4.935, 17.117], [3.438, 8.436, 17.141], [1.818, 2.872, 19.344], [-0.21, 6.363, 19.397], [4.21, 4.252, 19.39], [2.214, 7.75, 19.399], [1.988, 5.304, 19.554], [0.007, 8.822, 19.525], [4.45, 6.713, 19.527], [-2.444, 7.393, 19.554], [0.827, 4.557, 21.665], [-1.189, 8.049, 21.665], [3.247, 5.953, 21.665], [1.23, 9.445, 21.665], [3.045, 3.509, 21.665], [1.029, 7.001, 21.665], [5.464, 4.906, 21.665], [3.448, 8.398, 21.665], [1.835, 2.811, 23.762], [-0.181, 6.303, 23.762], [4.255, 4.208, 23.762], [2.238, 7.7, 23.762], [2.037, 5.255, 23.762], [0.021, 8.747, 23.762], [4.456, 6.652, 23.762], [-2.399, 7.35, 23.762]]}, "structure_relaxed_by_DFT": {"cell_angstrom": [[4.839, 2.794, 0.0], [-6.451, 5.587, 0.0], [0.0, 0.0, 29.262]], "elements": ["Li", "Li", "Li", "Li", "Li", "O", "O", "O", "O", "O", "Li", "Li", "Li", "Li", "Li", "Li", "Li", "Li", "Li", "Li", "O", "O", "O", "O", "O", "Li", "Li", "Li", "Li", "Li", "Li", "Li", "Li", "Li", "Li", "O", "O", "O", "O", "O", "Li", "Li", "Li", "Li", "Li", "Li", "Li", "Li", "Li", "Li", "O", "O", "O", "O", "O", "Li", "Li", "Li", "Li", "Li", "Pd", "Pd", "Pd", "Pd", "Cu", "Cu", "Cu", "Cu", "Pd", "Pd", "Pd", "Pd", "Cu", "Cu", "Cu", "Cu", "Pd", "Pd", "Pd", "Pd", "Cu", "Cu", "Cu", "Cu", "Pd", "Pd", "Pd", "Pd", "Cu", "Cu", "Cu", "Cu"], "positions_angstrom": [[-4.844, 4.652, 5.5], [1.608, 4.652, 5.5], [-1.618, 4.652, 5.5], [-3.231, 7.446, 5.5], [-0.005, 1.859, 5.5], [-1.616, 6.515, 6.133], [-0.004, 3.721, 6.133], [-3.229, 3.721, 6.133], [-4.842, 6.515, 6.133], [3.222, 3.721, 6.133], [-3.23, 5.585, 6.797], [-1.618, 2.791, 6.797], [-0.005, 5.585, 6.797], [4.834, 2.791, 6.797], [1.608, 2.791, 6.797], [-1.613, 6.516, 8.118], [-0.0, 3.723, 8.118], [-3.226, 3.723, 8.118], [-4.839, 6.516, 8.118], [3.226, 3.723, 8.118], [-3.224, 5.588, 8.782], [-1.611, 2.794, 8.782], [0.002, 5.588, 8.782], [-6.45, 5.588, 8.782], [1.615, 2.794, 8.782], [-4.839, 4.656, 9.442], [1.613, 4.656, 9.442], [-1.613, 4.656, 9.442], [3.226, 1.862, 9.442], [0.0, 1.862, 9.442], [-3.226, 5.585, 10.759], [-1.608, 2.804, 10.754], [-0.0, 5.586, 10.759], [0.013, -0.004, 10.753], [1.598, 2.783, 10.758], [-4.832, 4.656, 11.408], [1.629, 4.64, 11.447], [-1.608, 4.659, 11.409], [-3.23, 7.468, 11.447], [-0.023, 1.847, 11.447], [-1.616, 6.534, 12.07], [0.008, 3.72, 12.089], [-3.21, 3.71, 12.07], [1.615, 0.937, 12.088], [3.209, 3.713, 12.013], [-4.798, 4.638, 13.366], [1.598, 4.666, 13.485], [-1.604, 4.692, 13.368], [3.231, 1.839, 13.484], [-0.039, 1.837, 13.444], [-1.594, 6.512, 14.028], [-0.01, 3.721, 14.031], [-3.218, 3.738, 14.03], [1.609, 0.918, 14.028], [3.207, 3.707, 14.343], [-3.205, 5.563, 14.773], [-1.623, 2.99, 14.789], [-0.006, 5.612, 14.776], [0.173, -0.113, 14.781], [1.463, 2.703, 14.77], [0.894, 4.56, 17.271], [-1.254, 8.1, 17.382], [3.2, 5.972, 17.39], [1.206, 9.616, 17.269], [3.188, 3.669, 16.288], [0.996, 7.089, 17.215], [5.384, 4.929, 17.203], [3.437, 8.426, 17.218], [1.825, 2.866, 19.363], [-0.208, 6.356, 19.416], [4.208, 4.24, 19.397], [2.218, 7.739, 19.422], [1.988, 5.298, 19.506], [0.011, 8.815, 19.459], [4.456, 6.701, 19.463], [-2.438, 7.378, 19.503], [0.822, 4.566, 21.635], [-1.194, 8.057, 21.635], [3.241, 5.962, 21.635], [1.225, 9.454, 21.635], [3.04, 3.518, 21.635], [1.024, 7.01, 21.635], [5.459, 4.915, 21.635], [3.443, 8.407, 21.635], [1.83, 2.82, 23.732], [-0.186, 6.312, 23.732], [4.249, 4.216, 23.732], [2.233, 7.708, 23.732], [2.031, 5.264, 23.732], [0.016, 8.756, 23.732], [4.451, 6.661, 23.732], [-2.404, 7.359, 23.732]]}, "notes_on_the_results": {"warnings": ["The first layer has been pulled out of shape. For 1 of its 4 Cu, the nearest atom of the film's other layers is 3.32 Å away, against 2.52 Å as it was laid. Parting the film just behind that layer wasn't calculated."]}, "run_times": ["search of a film's placings with PET-MAD (92 atoms): 107 s on 16 vCPUs (AMD EPYC).", "r²SCAN+rVV10 relaxation of a slab, 5 runs (32 to 92 atoms): 23 to 252 s each on 16 vCPUs (AMD EPYC, Intel Xeon).", "r²SCAN+rVV10 levels of a slab (92 atoms): 48 s on 16 vCPUs (AMD EPYC)."]}